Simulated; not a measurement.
{"formula": "Ba2FeRhO6", "space_group": "Fm-3m", "property": "electric field gradients and quadrupole couplings", "method": {"name": "r²SCAN+U (U = 2.5 eV on Fe)", "program": "dft", "known_error": "In our tests on 74 crystals, none a known magnet or with a U, 83 quadrupole couplings lay typically 10% from the measured ones, but small ones can be far off, and in four salts with nearly degenerate d orbitals Fe's Mössbauer splittings were mostly 1.6 to 3 times too large."}, "notes": ["The gradients are for atoms at rest. Vzz is the tensor's principal value of largest size. A coupling is the size of eQVzz/h, for the isotope's tabulated quadrupole moment Q (Stone, IAEA, INDC(NDS)-0833, 2021).", "The gradients are those of the magnetic state, whose order, uneven filling of the orbitals or slight distortion can give a site a gradient or an asymmetry that the structure's symmetry forbids. Where it makes a site's atoms differ, the largest is given. An NQR line leaves out the hyperfine field of that order, which would split it.", "The remaining notes are on the crystal's structure and ground state.", "r²SCAN+U can choose the wrong magnetic order, or give one to a crystal that really has none."], "caution": "The crystal's structure or ground state is in some doubt; see the notes after the results.", "values": {"sites": {"Ba": {"Vzz_1e21_V_per_m2": 0.0}, "Fe": {"Vzz_1e21_V_per_m2": 0.0}, "Rh": {"Vzz_1e21_V_per_m2": 0.0}, "O": {"Vzz_1e21_V_per_m2": 10.5, "asymmetry": 0.0, "Vzz_axis": "along ⟨100⟩ (along its bonds to Fe and Rh)", "isotope": "17O", "quadrupole_coupling_size_MHz": 6.47, "highest_NQR_line_MHz": 1.94}}}, "structure": {"cell": {"a": 8.019}, "sites": [["Ba", "8c", 0.25, 0.25, 0.25], ["Fe", "4a", 0, 0, 0], ["Rh", "4b", 0.5, 0.5, 0.5], ["O", "24e", 0.2531, 0, 0]], "relaxed_in": "r²SCAN+U (U = 2.5 eV on Fe)", "starting_structure": "a calculated one from the Alexandria database"}, "ground_state": {"method": "r²SCAN+U", "program": "dft", "energy_above_hull_meV_per_atom": 9, "magnetic_order": "ferromagnetic"}, "notes_on_the_results": {"notes": ["Among the atoms of O, Vzz lies along 3 different directions.", "By Löwdin's projections, O's p orbital along the axis of Vzz holds 1.51 electrons, and the two across it 1.72 each on average. These counts move charge from anions to cations, so they compare only between sites with like neighbours, and to about 0.03 electron. In our tests such counts followed large changes of a gradient, but not always those of about 10%.", "The remaining notes are on the crystal's structure and ground state.", "The Rh ions lie on a symmetry axis and, by a rough count from the net moment, may have their d level partly filled. Uniform strains that split it led to no clearly lower state, but no run started from a Jahn–Teller distortion that alternates from ion to ion. So r²SCAN+U could have missed a gap that needs such a distortion, or an order of the orbitals or charges.", "The electrons with a U may settle in several states, and this is the lowest that a search found in this cell.", "The crystal comes out as a metal with its U, which suits insulators: a U favours moments, and an order of charges or orbitals that would open a gap can be missed.", "The ground state leaves out spin–orbit coupling, which is strong on Rh, and can change or remove the moments, and with them the order and any gap."]}, "run_times": {"this_property": ["r²SCAN+U single point with electric field gradients (10 atoms, 15×15×15 k-mesh, spin-polarised): 24 s on 16 vCPUs (AMD EPYC).", "r²SCAN+U single point with electric field gradients (10 atoms, 11×11×11 k-mesh, spin-polarised): 44 s on 4 vCPUs (AMD EPYC).", "r²SCAN+U single point (10 atoms, 864 k-points, spin-polarised): 33 s on 4 vCPUs (AMD EPYC).", "Together these used 12 vCPU-minutes."]}}